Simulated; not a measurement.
{"material": "amorphous Si₉₅K₅ oxide", "family": "silicate glasses and oxynitrides", "design": {"base": "Si", "second": "K", "second_percent": 5, "third": null, "third_percent": 0, "fourth": null, "fourth_percent": 0, "nitrogen": 0}, "nominal_atomic_percent": {"K": 1.71, "O": 65.81, "Si": 32.48}, "method": "One cell of this glass, which learned potentials quenched from the melt and DFT then relaxed. One cell's values scatter about the glass's. Springs kept the hot anions from pairing. So fast a quench leaves more disorder than a real glass has, and the composition may really crystallise or unmix. VASP then calculated the cells in r²SCAN+rVV10 at one k-point, without spin. A cell counts as relaxed if no force is over 0.15 eV/Å. A learned potential proposes how the ions follow a strain or a field, and directions in which it slides are pinned. That can leave one cell's modulus a fifth too high. The moduli are Voigt's averages, an upper bound. Neighbours are counted within 1.32 times the cation's usual distance to its three nearest anions, and their means are over the cations. The mean bond length averages each kind of bond's median. The formation energy is from the elements' crystals and molecules, whose runs had their own cutoff and k-meshes, with no correction. The electrons' responses are plain r²SCAN's. The spectrum is of independent electrons on a finer mesh, with the empty bands raised by HSE06's shift. Tauc's line is fitted where α is 30,000 to 200,000 per cm, and no gap is given where it ends well below the cells' lowest transitions. The index is at 633 nm, from ε∞ in a finite field, with that spectrum's dispersion.", "check_against_measurements": {"summary": "Against measurements on dense films and bulk glasses of oxides and oxynitrides, this method's mean error, and its root-mean-square error in a change, were: density 1% low and 5% (45 cases); Young's modulus 18% low and 21% (29 cases); index 1% high and 3% (34 cases); dielectric constant κ 3% low and 37% (76 cases); Tauc gap 13% low and 23% (31 cases, and 1 with no value). Over amorphous materials of all sorts, they were 1% high and 2% for 50 bond lengths, and 1% high and 13% for 53 coordination numbers. No formation energy or thermal conductivity was compared.", "properties": {"density": {"bar": "met", "least_change_taken_as_resolved": "12%"}, "Young's modulus": {"bar": "missed, with an error in a change of 21% (23% among films), against a bar of 11% and 64% for predicting no change", "least_change_taken_as_resolved": "26%"}, "refractive index": {"bar": "missed, with an error in a change of 4.1% among films, against a bar of 3.5% and 19% for predicting no change", "least_change_taken_as_resolved": "7%"}, "dielectric constant κ": {"bar": "missed, with an error in a change of 37% (45% among films), against a bar of 15% and 90% for predicting no change", "least_change_taken_as_resolved": "45%"}, "Tauc gap": {"bar": "missed, with an error in a change of 23%, against a bar of 9% and 39% for predicting no change", "least_change_taken_as_resolved": "26%"}, "mean bond length": {"bar": "missed, with an error in a change of 2.7% among films, against a bar of 2% and 22% for predicting no change", "least_change_taken_as_resolved": "4%"}, "mean coordination number": {"bar": "missed, with an error in a change of 13% (15% among films), against a bar of 10% and 69% for predicting no change", "least_change_taken_as_resolved": "17%"}}}, "atoms_in_the_cell": {"K": 2, "O": 65, "Si": 32}, "density_g_per_cm3": 2.315, "youngs_modulus_gpa": 59.852, "mean_coordination": 4.176, "mean_bond_length_angstrom": 1.754, "formation_energy_ev_per_atom": -2.919, "bulk_modulus_gpa": 29.357, "shear_modulus_gpa": 25.794, "failures": [], "structure_from_the_learned_potential": {"cubic_cell_side_angstrom": 11.385, "positions_angstrom": {"K": [[4.269, 6.088, 5.425], [1.24, 6.166, 1.858]], "O": [[6.238, 2.969, 0.24], [6.803, 6.531, 0.561], [0.617, 5.382, 10.826], [3.973, 2.78, 10.315], [8.019, 6.756, 5.337], [11.133, 0.97, 11.003], [5.81, 9.075, 7.864], [3.86, 9.235, 9.44], [5.572, 5.189, 2.562], [8.125, 10.06, 1.408], [7.284, 4.906, 9.983], [7.311, 3.359, 5.197], [10.906, 2.596, 1.698], [5.782, 3.493, 8.429], [7.533, 11.163, 7.99], [9.948, 6.852, 3.459], [0.101, 0.813, 6.551], [3.228, 9.618, 2.306], [10.251, 3.34, 10.571], [9.741, 6.573, 7.172], [0.71, 9.588, 6.643], [2.088, 5.307, 7.816], [2.221, 11.359, 7.828], [0.719, 8.083, 4.277], [10.105, 0.296, 2.404], [1.194, 3.232, 9.161], [7.303, 7.147, 2.946], [6.226, 1.12, 4.725], [1.737, 7.437, 6.514], [8.631, 1.895, 0.642], [1.482, 10.073, 10.6], [3.115, 8.237, 0.206], [4.842, 5.11, 10.998], [6.731, 10.161, 5.712], [10.412, 10.052, 0.148], [3.605, 2.201, 7.77], [2.543, 1.381, 5.591], [4.599, 0.056, 6.553], [3.266, 8.446, 4.877], [8.343, 4.26, 7.837], [0.483, 1.749, 4.048], [9.436, 2.372, 3.955], [5.475, 9.675, 0.662], [5.796, 7.203, 9.675], [7.036, 2.661, 2.72], [10.942, 4.581, 8.177], [3.945, 3.425, 1.518], [11.169, 10.825, 8.856], [9.783, 4.295, 5.752], [8.527, 4.82, 3.495], [4.837, 3.282, 4.065], [5.465, 0.973, 9.161], [2.996, 5.111, 3.402], [9.774, 8.673, 5.275], [10.332, 9.204, 2.636], [4.68, 10.581, 4.066], [3.943, 7.124, 7.895], [8.258, 8.686, 7.319], [1.0, 3.268, 6.338], [7.795, 2.12, 9.296], [1.924, 10.321, 4.606], [6.39, 0.618, 1.373], [4.855, 7.604, 2.07], [7.271, 11.043, 10.525], [1.775, 7.714, 9.246]], "Si": [[0.129, 4.181, 10.018], [6.796, 10.626, 0.644], [8.435, 6.393, 3.788], [10.212, 2.151, 0.283], [0.982, 1.786, 5.582], [7.046, 0.648, 9.262], [10.598, 1.718, 3.042], [6.183, 5.931, 10.591], [8.788, 3.684, 4.614], [4.206, 4.29, 2.902], [9.728, 10.285, 1.622], [5.55, 11.173, 5.262], [1.648, 8.78, 5.474], [0.019, 10.824, 10.478], [2.478, 8.84, 10.213], [3.254, 0.85, 6.936], [7.325, 3.663, 8.933], [0.663, 10.952, 7.468], [3.286, 9.781, 3.922], [2.308, 6.933, 7.901], [7.096, 9.795, 7.243], [6.292, 2.607, 4.163], [4.717, 3.57, 0.126], [1.127, 4.022, 7.739], [7.12, 2.054, 1.244], [6.109, 6.597, 2.016], [4.865, 8.158, 8.752], [10.573, 8.277, 3.916], [8.967, 7.697, 6.285], [4.693, 2.378, 8.93], [4.196, 8.839, 1.277], [9.638, 4.962, 7.218]]}}, "structure_relaxed_by_dft": {"cubic_cell_side_angstrom": 11.31, "positions_angstrom": {"K": [[4.405, 6.189, 5.349], [1.201, 5.921, 1.887]], "O": [[6.132, 2.972, 0.273], [6.769, 6.416, 0.697], [0.658, 5.322, 10.728], [3.884, 2.812, 10.253], [8.029, 6.741, 5.38], [11.031, 0.99, 10.885], [5.847, 8.975, 7.858], [3.825, 9.203, 9.348], [5.46, 5.125, 2.69], [8.056, 9.969, 1.407], [7.224, 4.892, 9.971], [7.262, 3.363, 5.198], [10.803, 2.634, 1.643], [5.731, 3.514, 8.385], [7.443, 11.153, 7.868], [9.811, 6.871, 3.357], [0.1, 0.736, 6.404], [3.197, 9.611, 2.235], [10.135, 3.353, 10.444], [9.799, 6.587, 7.153], [0.751, 9.438, 6.606], [2.152, 5.205, 7.756], [2.197, 11.277, 7.763], [0.743, 7.926, 4.219], [9.997, 0.332, 2.346], [1.187, 3.141, 9.088], [7.107, 7.143, 3.084], [6.324, 1.066, 4.775], [1.84, 7.316, 6.411], [8.53, 1.891, 0.601], [1.445, 10.018, 10.48], [3.057, 8.166, 0.165], [4.764, 5.12, 10.997], [6.653, 9.976, 5.641], [10.295, 10.001, 0.09], [3.569, 2.206, 7.7], [2.563, 1.322, 5.51], [4.605, 0.033, 6.542], [3.299, 8.461, 4.813], [8.301, 4.324, 7.815], [0.517, 1.745, 3.941], [9.394, 2.393, 3.934], [5.44, 9.552, 0.624], [5.772, 7.215, 9.751], [6.999, 2.612, 2.727], [10.923, 4.55, 8.119], [3.833, 3.414, 1.559], [11.051, 10.753, 8.736], [9.739, 4.314, 5.718], [8.427, 4.832, 3.485], [4.779, 3.114, 4.076], [5.403, 1.0, 9.141], [2.905, 4.975, 3.57], [9.769, 8.662, 5.211], [10.36, 9.196, 2.583], [4.601, 10.637, 4.011], [3.99, 7.029, 7.889], [8.315, 8.71, 7.305], [1.005, 3.194, 6.265], [7.744, 2.133, 9.226], [1.822, 10.232, 4.503], [6.308, 0.595, 1.332], [4.719, 7.509, 2.055], [7.231, 10.949, 10.419], [1.764, 7.648, 9.127]], "Si": [[0.128, 4.146, 9.903], [6.742, 10.528, 0.613], [8.333, 6.404, 3.802], [10.103, 2.168, 0.234], [1.003, 1.733, 5.478], [6.986, 0.665, 9.183], [10.524, 1.739, 2.981], [6.138, 5.904, 10.617], [8.732, 3.697, 4.595], [4.109, 4.184, 2.999], [9.66, 10.228, 1.582], [5.532, 11.074, 5.23], [1.668, 8.669, 5.398], [11.294, 10.769, 10.355], [2.435, 8.784, 10.098], [3.251, 0.833, 6.886], [7.28, 3.681, 8.887], [0.656, 10.839, 7.371], [3.233, 9.792, 3.848], [2.355, 6.832, 7.827], [7.079, 9.731, 7.186], [6.276, 2.543, 4.178], [4.612, 3.571, 0.169], [1.177, 3.934, 7.666], [7.035, 2.037, 1.236], [5.987, 6.523, 2.105], [4.865, 8.105, 8.745], [10.541, 8.235, 3.842], [9.008, 7.707, 6.275], [4.634, 2.405, 8.884], [4.132, 8.765, 1.235], [9.616, 4.978, 7.185]]}}, "run_times": ["melt and quench on the learned potential PET-MAD-S 1.6 (with VASP's single points, to correct its pressure), 4 runs (99 to 102 atoms): 3,650 to 4,857 s each on 4 vCPUs (Intel Xeon).", "r²SCAN+rVV10 relaxation in VASP, 6 runs (99 to 102 atoms): 294 to 1,036 s each on 16 vCPUs (AMD EPYC, Intel Xeon).", "r²SCAN response to a field in VASP, 4 runs (99 to 102 atoms): 827 to 2,275 s each on 16 vCPUs (AMD EPYC, Intel Xeon).", "r²SCAN+rVV10 force constants in VASP, 4 runs (99 to 102 atoms): 546 to 1,060 s each on 16 vCPUs (AMD EPYC, Intel Xeon).", "r²SCAN+rVV10 elastic constants in VASP, 6 runs (99 to 102 atoms): 602 to 1,216 s each on 16 vCPUs (AMD EPYC, Intel Xeon).", "HSE06 levels in VASP, 4 runs (99 to 102 atoms): 137 to 209 s each on 16 vCPUs (AMD EPYC, Intel Xeon).", "r²SCAN optical spectrum in VASP, 4 runs (99 to 102 atoms): 379 to 1,182 s each on 16 vCPUs (AMD EPYC, Intel Xeon).", "melt and quench on the learned potential PET-MAD-S 1.6, 2 runs (99 atoms): 3,939 to 9,451 s each on 4 vCPUs (AMD EPYC, Intel Xeon).", "r²SCAN response to a field in VASP (again, by damped steps, as the Born charges had missed their sum rule) (99 atoms): 2,559 s on 16 vCPUs (AMD EPYC)."]}